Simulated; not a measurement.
{"step": "AlClI* → AlCl* + I*", "face": "Al₃Ta(110)", "about": "Part of a network of reactions for the thermal atomic layer deposition of Al3Ta on itself. The slab was cut from the crystal at rev-vdW-DF2's lattice (a = 3.846, c = 8.550 Å), and is 8.1 Å thick, with its lowest 57% of atoms held and Al outermost. In rev-vdW-DF2 it had the lowest surface energy of 23 endings of 9 low-index faces that aren't polar, each in its smallest cell, at chemical potentials midway between those of the film's equilibria with its two neighbouring solids. In rev-vdW-DF2's tests of this slab with Cl, CO and an adatom, a finer k-mesh than the energies' moved an energy of adsorption by up to 0.01 eV (0.7%), a wider cell (where the site was the same) by 0.01 eV (0.6%), and more held layers by 0.04 eV (2.3%), where the percentages are of those energies' mean size.", "method": "Plane-wave PAW DFT in our DFT code. rev-vdW-DF2 made the structures and vibrations, from starts that learned potentials proposed, and r²SCAN+rVV10, optB88-vdW and RPBE are single points on those structures. optB88-vdW is close kin to rev-vdW-DF2, so their agreement shows little, and RPBE has no dispersion, so it binds large fragments too weakly. A star marks what is adsorbed. Each fragment is alone in its cell on a clean face, where a film that grows is crowded and rough. Energies are electronic, with no zero-point energy unless they say so. The slab is Al66Ta18, with its lowest 48 atoms held, in a cell of 1.40 nm² by 25 Å, with a dipole correction. Its k-mesh is 2×2 shifted for structures and 3×3 for energies, which are extrapolated from a Gaussian smearing of 0.2 eV. Each energy had a search for lower electronic states. rev-vdW-DF2's also tested for a magnet, and the other methods have spin only where it found one. Wavenumbers are with the slab held still, so by the reduced mass the stretch of a bond to one of its atoms is too low, by up to about half where that atom is much the lighter. Reactants and products are each at their lowest found, and apart, from runs that aren't among those timed here. Atoms count as bonded within 1.22 times the sum of their covalent radii plus 0.1 Å, and hollows of different stacking aren't told apart.", "search": "The learned potential PET-MAD began 18 scans and 40 guesses with the bonds half made, and refined the lowest, which it also tried at 24 other places. Another learned potential climbed from 32 copies of the lowest tops. DFT tried 3 of the lowest paths, and a lower one may exist. Moves between sites and conformers are taken to be faster than the step. One calculator jumped between all these structures, which is the likely cause of any warning on its trajectory's energy.", "known_errors": ["Against 15 barriers of small molecules on Ru, Rh, Ir and NiAl, derived from measurements (three are those of functionals that match molecular beams, one of them RPBE), the mean absolute error was 0.41 eV (46% of the mean size) in rev-vdW-DF2, 0.50 (55%) in r²SCAN+rVV10, 0.35 (39%) in optB88-vdW and 0.16 (18%) in RPBE. On average rev-vdW-DF2 put the 7 from the gas 0.56 eV (77%) too low, the 5 splittings on the surface 0.29 eV (31%) too low and the 3 recombinations 0.28 eV (22%) too high. In rev-vdW-DF2, 29 differences between them of over 0.2 eV (0.87 on average) were 58% off, and 86% had the right sign. So rev-vdW-DF2 missed our pass mark (0.2 eV and 25%, with differences under 50% off and 85% right in sign). RPBE met it. Trends between faces are barely tested. No measured case had a halogen, a precursor or a large ligand, or was on Mo or a silicide.", "In all 26 whole reactions that were checked against tabulated enthalpies (of metal halides, carbonyls and RuO₄), all four methods put the way from the gaseous precursor to the film too far uphill, by a mean 1.6 to 1.9 eV a molecule (47% to 57% of the mean size). Their spread doesn't show this error, and how it's shared among the steps is unknown.", "A random 162 steps were searched again on PET-MAD alone, about three times as hard and from another seed. In rev-vdW-DF2 its top was over 0.1 eV lower (about 14% of a typical barrier) in 24, and that much higher in 11. Only 10 of the lower ones were converged saddles that lead to the products, and those were at most 0.5 eV lower.", "As a test of the program alone, VASP made r²SCAN+rVV10 single points on the same structures for 1099 steps of smaller fragments without spin. Its barriers differed from our DFT code's by a mean 0.004 eV (0.6% of their mean size), and by at most 0.03."], "outcome": "The top is a saddle that was converged on DFT's forces, with a negative curvature along its mode. DFT relaxations from its two sides gave the structures before and after it. Those could stop at 0.05 eV/Å, so either may be a shelf and no true minimum.", "top_above_the_reactants_eV": {"rev-vdW-DF2": 0.57, "r²SCAN+rVV10": 0.64, "optB88-vdW": 0.53, "RPBE": 0.47, "range": "0.17 eV, 31% of their mean size (0.11 eV without RPBE)"}, "reaction_energy_eV": {"rev-vdW-DF2": 0.42, "r²SCAN+rVV10": 0.51, "optB88-vdW": 0.39, "RPBE": 0.34, "range": "0.17 eV, 41% of their mean size (0.12 eV without RPBE)", "signs": "agree"}, "rates": {"about": "By transition-state theory, at kT/h over the highest in free energy of the top and the two sides, with no tunnelling, diffusion or count of equivalent paths. Where two fragments meet, a constant is per site, and is to be multiplied by both coverages. The adsorbate's atoms vibrate harmonically on a rigid slab, with imaginary modes and those under 50 cm⁻¹ raised to that, which understates the entropy of what is loosely bound.", "°C": [200, 300, 400], "forward": {"rev-vdW-DF2_zero_point_change_to_the_top_eV": -0.01, "rev-vdW-DF2_prefactor_over_the_top_at_300_°C_per_s": "3.6e+12", "log10_rate_constant_per_s": {"rev-vdW-DF2": [6.5, 7.6, 8.3], "r²SCAN+rVV10": [5.8, 7.0, 7.8], "optB88-vdW": [6.9, 7.9, 8.6], "RPBE": [7.6, 8.4, 9.1], "range": [1.8, 1.4, 1.3], "range_without_RPBE": [1.1, 0.9, 0.8]}}, "backward": {"rev-vdW-DF2_zero_point_change_to_the_top_eV": -0.01, "rev-vdW-DF2_prefactor_over_the_top_at_300_°C_per_s": "2.2e+12", "log10_rate_constant_per_s": {"rev-vdW-DF2": [10.8, 11.1, 11.3], "r²SCAN+rVV10": [11.0, 11.2, 11.4], "optB88-vdW": [10.9, 11.1, 11.3], "RPBE": [11.0, 11.2, 11.4], "range": [0.2, 0.1, 0.1], "range_without_RPBE": [0.2, 0.1, 0.1]}}}, "in_rev-vdW-DF2": {"apart": {"AlClI*": "Al to 4 Al and 1 Ta; Cl to 1 Al; I to 1 Al", "AlCl*": "Al to 4 Al and 1 Ta", "I*": "I to 2 Al"}, "along_the_path": {"before": {"eV_against_the_top_on_the_structures_mesh": -0.58, "parting_Al1–I3_Å": 2.6, "bonded": "Al to 4 Al and 1 Ta; Cl to 1 Al; I to 1 Al"}, "top": {"eV_against_the_top_on_the_structures_mesh": 0.0, "parting_Al1–I3_Å": 5.05, "bonded": "Al to 4 Al and 1 Ta; I to 1 Al"}, "after": {"eV_against_the_top_on_the_structures_mesh": -0.14, "parting_Al1–I3_Å": 6.11, "bonded": "Al to 4 Al and 1 Ta; I to 2 Al"}}, "at_the_top": {"bonds_to_the_slab_Å": {"Al1–Ta(s)": [2.58], "Al1–Al(s)": [2.7, 2.75, 3.11, 3.15], "I3–Al(s)": [2.6]}, "own_bonds_Å": {"Al1–Cl2": 2.11}, "bader_charge_e": -0.64, "bader_charges_e": {"Al1": 0.86, "Cl2": -0.81, "I3": -0.7}, "work_function_eV": {"clean": 4.01, "with_it": 4.77}, "d_band_centre_of_the_bonded_atoms_when_clean_eV": 0.47, "largest_move_of_a_slab_atom_Å": 0.19, "wavenumbers_cm-1": "18i 25 35 47 101 120 141 179 542", "structure_Å": "Al1 0.00 0.00 1.31; Cl2 -0.13 -0.49 3.35; I3 4.17 -2.45 2.79; Ta(s) -0.06 -0.32 -1.26; Al(s) -1.44 1.99 0.07; Al(s) 1.31 -2.47 -0.05; Al(s) 1.33 2.02 0.10; Al(s) -1.46 -2.45 -0.03; Al(s) 4.02 -2.40 0.19"}}, "run_times": ["a search for a fragment's poses with the learned potential PET-MAD (87 atoms): 470 s on 16 vCPUs (AMD EPYC).", "a search for a step's saddles with the learned potential PET-MAD (87 atoms): 569 s on 16 vCPUs (AMD EPYC).", "rev-vdW-DF2 search for a saddle and its ends in our DFT code, with the learned potential PET-MAD choosing the steps, 2 runs (87 atoms): 81 to 2,296 s each on 16 vCPUs (AMD EPYC).", "rev-vdW-DF2 relaxation of a slab in our DFT code (84 atoms): 35 s on 16 vCPUs (AMD EPYC).", "rev-vdW-DF2 single point on a slab in our DFT code, with a search for lower electronic states, 3 runs (84 to 87 atoms): 18 to 298 s each on 16 vCPUs (AMD EPYC).", "r²SCAN+rVV10 single point on a slab in our DFT code, with a search for lower electronic states, 2 runs (84 to 87 atoms): 125 to 126 s each on 16 vCPUs (AMD EPYC).", "optB88-vdW single point on a slab in our DFT code, with a search for lower electronic states, 2 runs (84 to 87 atoms): 29 to 83 s each on 16 vCPUs (AMD EPYC).", "RPBE single point on a slab in our DFT code, with a search for lower electronic states, 2 runs (84 to 87 atoms): 28 to 271 s each on 16 vCPUs (AMD EPYC, Intel Xeon).", "searches for saddles and their ends with a learned potential, and not DFT (87 atoms): 29 s on one shared H100.", "rev-vdW-DF2 force constants of an adsorbate by finite differences in our DFT code (87 atoms): 256 s on 16 vCPUs (AMD EPYC)."]}